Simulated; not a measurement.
{"film": "amorphous Ga–Zn oxide (Ga:Zn = 1:1)", "defect": "a doubly ionised oxygen vacancy", "series": "Oxygen vacancies in whole cells of amorphous In–Ga–Zn oxides, from film to film", "method": "Plane-wave PAW DFT in our DFT code, at the one k-point (¼, ¼, ¼) and at the film's own fixed lattice. r²SCAN found the structures, with the middle of a smooth cutoff at 330 eV in the searches and then at 540 eV. HSE06, DD-PBE0 and HISS are single points at those structures, at 510 eV. DD-PBE0 has 1/ε∞ = 0.306 of exact exchange, by the film's calculated ε∞, and HISS is a double range-separated hybrid. An even number of electrons was relaxed without spin, and then tested for a lower magnetic state in r²SCAN, but not in the hybrids. \"HSE06, relaxed\" has each structure converged again in HSE06. The search alone was at the k-point (½, ½, ½). A site is named by the metals about its O in the perfect film. A vacancy's site is the O's place that is left over when all O are matched to those by the least movement. The vacancy was relaxed at every O, and again with each near O halfway into it. Further starts came from a learned potential, which relaxed nine hard shakes at every O, and annealed the 16 lowest sites for 16 ps at up to 900 K. The neutral vacancy was relaxed at every O and about the lowest ionised forms, with metals drawn together, but had no anneal of its own, which may raise the level. A neutral form counts only if it keeps its electrons, though one that gives them to the conduction band may lie lower. A minimum or a hop wasn't kept if its atoms that move over 0.5 Å (16 or more, for a neutral form) form a chain across the cell, and so join their own images. A glass can relax for good when it's disturbed. So at low or limiting minima the defect was undone and the film relaxed, and any gain of over 0.05 eV was added back there, and at each minimum that is nearer to that film than to the first. That test can miss a gain, so a low site may still owe some of its depth to one. It can also find a gain that a form hadn't taken, which puts that form too high. A vacancy's O was put back in its own place and in other holes, 24 of them for the lowest sites. Hops between those minima were then tried in rounds, the likeliest to carry the flow first, by nudged elastic bands, and each saddle was converged and relaxed down both sides. It gets the lesser of their gains, and lies no lower than either. A converged elastic band also joins its own ends, at its top, and a low one that failed to was run longer, with twice the images. A band can step over a narrow saddle or a gain, or pass through a minimum or a hop that spans the cell, and so may join its ends too low. A minimum's chain across the cell was counted from the first film. But once the search had ended, up to two refused minima of charge +2 were tested further, if they lay over 0.05 eV under the lowest and had no chain as counted from a film that had relaxed for good. Each was kept if it stayed that low after more tests for a gain, and also after allowing for its change against plain vacancies in a cell four times as large. A gain that those tests found was also added back at any kept minimum that is nearer to its film than to every earlier one. The long-range barrier is the top of the lowest way that was found from a site to its own periodic image, over the cell's lowest site, without the zero-point energy. The diffusivity D is that of one defect in equilibrium on the whole periodic network, as the mean of three axes. The search aims at the lowest way in any direction, so D is often that of one channel, which repeats from cell to cell. Rates are from harmonic transition-state theory with quantum modes and no thermal expansion, times Skodje and Truhlar's tunnelling factor for a parabolic barrier. A prefactor is one saddle's rate divided by exp(−barrier/kT), so it includes the zero-point energy, which the barrier leaves out. Every method's rate has r²SCAN's prefactor, in which any other mode within 15 cm⁻¹ of zero counts as 15. The modes are the whole cell's, at the search's settings. A site's share of the time includes its vibrations' free energy, and a rate from the lowest site counts only for that site's share. Only the sites and saddles that matter most were converged at 540 eV, and have their own hybrids and modes. The rest keep the search's energies, moved as those moved on average, though a hybrid can reorder them by a few tenths of an eV. A linear fit of ours, of the hybrids' energies to interatomic distances, then picked any further minima of charge +2 that a hybrid might put under the lowest, and up to three of those were converged too. One was passed over if it lay in another relaxed film, or if its own or a neighbour's undoing showed a gain in r²SCAN, or by that fit one of over half its depth in a hybrid. No value is the fit's. It also picked saddles to converge, where their assumed heights made a hybrid's way across seem too low or too high. A step's free energy is never taken as lower than that of either end. Where unconverged minima more than halved D in that way, the weightiest were converged too. A missed hop would make D too low, and a missed deeper site too high. A real film also has rarer and deeper sites than one cell, and other defects that trap, so fewer defects should move more slowly there. A formation energy has the Fermi level at the same method's conduction edge, with the atoms at rest, counts O from ½O₂ and H from ½H₂, and has Kumagai and Oba's correction for a charge's images, as the mean over the cell's converged structures at that charge. The level is the Fermi level at which the lowest forms that were found at the two charges tie, wherever they lie in the cell. It's counted from that edge, so one in the gap is negative. D is the vacancy's, as the net flow of O that it carries, and not a tracer's. D at the edge is for the Fermi level at the conduction edge, if the ionised vacancy freely becomes the cell's lowest neutral one, which is assumed not to move. That one's hops would raise it, and a lower neutral form would lower it. It leaves out the charge +1, and the change in vibrations between those two. In, Ga and Zn count as bonded to O within 2.65, 2.35 and 2.5 Å, and to H within 2.45, 2.2 and 2.25. A bond to O is broken or made if it passes that by 0.15 Å on both sides. Each quantity is over those cells that have it. Without the gains that were added back, r²SCAN's mean barrier in the search would be 1.85 eV and not 1.75.", "film's_making": "The film is modelled by 8 cubic, periodic and stoichiometric cells of 162 atoms, with no surface and no hydrogen of their own. A learned potential cooled each from a melt, at 10 K/ps from 1,900 to 700 K, at no pressure. r²SCAN relaxed the cells to zero pressure, though a cube keeps a shear stress of about 1 GPa, and aged them: it put a vacancy (neutral, and +2) or a proton at each O, or a hydride beside each metal atom, relaxed, undid that and relaxed again, and kept any form that was over 0.04 eV lower with no O–O or metal–metal bond. A wider search can still find lower ones. A sputtered or ALD film isn't made so, and its structure may differ.", "known_errors": {"sites": "In six cells of different compositions, r²SCAN's search for the ionised vacancy went on with more starts at every O, about 65% more hops and a longer anneal at 1,000 K, which lowered the lowest site in two, by 0.05 and 0.15 eV (2 and 10% of the long-range barrier). None of those cells was of lowered density. A minimum that is nearer to several relaxed films than to the first takes the greatest of their gains, which may be too much. At the search's own sites every method takes r²SCAN's gain, which the lowest has in about a third of the cells. Some of a site's depth in a hybrid may be a gain of the film's that r²SCAN lacks. The remaining tests were of defects at single sites in such films. Forms in five compositions were relaxed again in cells eight times as large, in r²SCAN at the lower cutoff and with no new search. Some bare vacancies then gave their electrons to the band, and fell by 0.4 to 1.5 eV (30% of r²SCAN's gap or more), so the small cell can hold forms that a film wouldn't. They were all three neutral ones whose filled level lay within 0.3 eV of the conduction edge, three of 13 from there to 0.7, and seven of nine at +1 within 0.6, but none of 13 deeper forms. With electrons kept at the defect, 39 levels moved by 0.05 eV (root mean square; 4% of that gap), and 81 formation energies by 0.06, but 20 others, in which more than five atoms move over 0.5 Å, by 0.18 (15%). At the same structures, 16 r²SCAN levels differed in VASP by 0.04 eV, and 40 formation energies by 0.07 (root mean squares; 3 and 5% of the gap). From each method's conduction edge, 29 levels lay on average 0.57 eV higher in r²SCAN than in the RPA with G₀W₀'s edge, and 0.40 higher in HSE06 (19 and 14% of G₀W₀'s gap). DD-PBE0's and HISS's differed from the RPA's by 2 and 5% of it (root mean squares), though their gaps are 17% wider.", "diffusion": "An ionised vacancy's change fills much of so small a cell, so one cell's figures are rough. In six cells of different compositions, r²SCAN's search went on with more starts at every O, about 65% more hops and a longer anneal at 1,000 K. That found a lower way across in three, by 0.10 to 0.32 eV, and moved the barrier by 0.13 eV (root mean square; 9%) and D at 300 °C by 0.9 of a decade. In 12 cells the lowest site and the two weightiest saddles were converged again in a cell eight times as large, in r²SCAN at the lower cutoff and with no new search. The heights of 19 saddles moved by 0.27 eV (root mean square; 19% of the mean barrier), and by up to 0.8, while 5 didn't converge. None of those cells was of lowered density. A minimum that is nearer to several relaxed films than to the first takes the greatest of their gains, which may be too much. At the search's own sites every method takes r²SCAN's gain, which the lowest has in about a third of the cells. Some of a site's depth in a hybrid may be a gain of the film's that r²SCAN lacks. The remaining tests were of single hops in such films. At the full cutoff and with opposite finite differences, 12 hops' r²SCAN prefactors moved by 0.08 of a decade (root mean square; 20%), but the harmonic approximation itself wasn't tested. At the same structures, 31 r²SCAN barriers differed in VASP by 0.05 eV (root mean square; 6%). Against the RPA at the same structures, 36 barriers of defects with H were on average 12% lower in r²SCAN, and 7 to 8% in HSE06 and DD-PBE0, while HISS's scattered by 12%. For 24 of bare vacancies, the root mean square difference was 5% in HSE06 and DD-PBE0, 10% in r²SCAN and 14% in HISS."}, "lab_check": {"sites": "We found no measured thermodynamic level or formation energy of this defect in an amorphous film, so those and their trends with composition are unchecked. In crystalline ZnO, each method makes the vacancy deep, with no stable +1 charge, as is observed. Its filled level's depth there was 32% (1.0 eV) less than its absorption peak's energy in HSE06, which misses our bar of 0.8 eV, and 9 to 11% less in DD-PBE0 and HISS. With no bar set, 53 neutral vacancies' filled levels in amorphous InGaZnO₄ were compared with the mean optical depths of states in two sorts of transistor, which were put down to vacancies only by comparison with DFT. On average HSE06's were 17 and 31% too shallow, DD-PBE0's 36 and 13% too deep, and HISS's within 15%. HSE06's gap of amorphous InGaZnO₄ is 21% under measured ones, and DD-PBE0's and HISS's are 8 to 9% over.", "diffusion": "We found no measured barrier or rate that is known to be this defect's, so these values are unchecked. Models of films' anneals and transistors' drift that were built on like calculations have missed their tests against measurements."}, "density_g/cm³": 5.17, "cells": 8, "the level (+2/0) between a cell's lowest forms, from the conduction edge, in eV": {"cells": 8, "mean": {"r²SCAN": 0.16, "HSE06": -0.09, "DD-PBE0": -0.58, "HSE06, relaxed": -0.1}, "standard_deviation": {"r²SCAN": 0.15, "HSE06": 0.17, "DD-PBE0": 0.18, "HSE06, relaxed": 0.17}, "least": {"r²SCAN": -0.05, "HSE06": -0.34, "DD-PBE0": -0.86, "HSE06, relaxed": -0.35}, "most": {"r²SCAN": 0.4, "HSE06": 0.16, "DD-PBE0": -0.32, "HSE06, relaxed": 0.15}}, "a cell's lowest formation energy at charge +2, with the Fermi level at the conduction edge, in eV": {"cells": 8, "mean": {"r²SCAN": 2.76, "HSE06": 3.08, "DD-PBE0": 4.17, "HSE06, relaxed": 3.11}, "least": {"r²SCAN": 2.35, "HSE06": 2.67, "DD-PBE0": 3.76, "HSE06, relaxed": 2.7}, "most": {"r²SCAN": 3.06, "HSE06": 3.45, "DD-PBE0": 4.62, "HSE06, relaxed": 3.47}}, "a cell's lowest formation energy at charge 0, with the Fermi level at the conduction edge, in eV": {"cells": 8, "mean": {"r²SCAN": 3.08, "HSE06": 2.91, "DD-PBE0": 3.0, "HSE06, relaxed": 2.9}, "standard_deviation": {"r²SCAN": 0.08, "HSE06": 0.1, "DD-PBE0": 0.1, "HSE06, relaxed": 0.1}, "least": {"r²SCAN": 2.96, "HSE06": 2.77, "DD-PBE0": 2.88, "HSE06, relaxed": 2.77}, "most": {"r²SCAN": 3.16, "HSE06": 3.03, "DD-PBE0": 3.14, "HSE06, relaxed": 3.03}}, "the long-range barrier at charge +2, in eV": {"cells": 8, "mean": {"r²SCAN": 1.75, "HSE06": 1.84, "DD-PBE0": 1.89, "HSE06, relaxed": 1.84}, "standard_deviation": {"r²SCAN": 0.23, "HSE06": 0.22, "DD-PBE0": 0.24, "HSE06, relaxed": 0.22}, "least": {"r²SCAN": 1.54, "HSE06": 1.62, "DD-PBE0": 1.64, "HSE06, relaxed": 1.62}, "most": {"r²SCAN": 2.27, "HSE06": 2.32, "DD-PBE0": 2.38, "HSE06, relaxed": 2.32}}, "D's activation energy from 100 to 400 °C, in eV": {"cells": 8, "mean": {"r²SCAN": 1.69, "HSE06": 1.76, "DD-PBE0": 1.82, "HSE06, relaxed": 1.77}, "standard_deviation": {"r²SCAN": 0.24, "HSE06": 0.25, "DD-PBE0": 0.25, "HSE06, relaxed": 0.25}, "least": {"HSE06": 1.47, "DD-PBE0": 1.55, "HSE06, relaxed": 1.5}, "most": {"r²SCAN": 2.23, "HSE06": 2.27, "DD-PBE0": 2.33, "HSE06, relaxed": 2.27}}, "the formation energy at charge +2 at the top of the lowest way of hops across a cell, with the Fermi level at the conduction edge, in eV": {"cells": 8, "mean": {"r²SCAN": 4.51, "HSE06": 4.92, "DD-PBE0": 6.06, "HSE06, relaxed": 4.95}, "standard_deviation": {"r²SCAN": 0.17, "HSE06": 0.2, "DD-PBE0": 0.21, "HSE06, relaxed": 0.2}, "least": {"r²SCAN": 4.14, "HSE06": 4.51, "DD-PBE0": 5.67, "HSE06, relaxed": 4.53}, "most": {"r²SCAN": 4.64, "HSE06": 5.1, "DD-PBE0": 6.26, "HSE06, relaxed": 5.13}}, "log10 of D, in cm²/s, at 100 °C": {"cells": 8, "mean": {"r²SCAN": -24.0, "HSE06": -25.0, "DD-PBE0": -25.8, "HSE06, relaxed": -24.9}, "standard_deviation": {"r²SCAN": 2.7, "HSE06": 2.9, "DD-PBE0": 2.9, "HSE06, relaxed": 2.8}}, "log10 of D, in cm²/s, at 200 °C": {"cells": 8, "mean": {"r²SCAN": -19.2, "HSE06": -19.9, "DD-PBE0": -20.5, "HSE06, relaxed": -19.8}, "standard_deviation": {"r²SCAN": 2.1, "HSE06": 2.2, "DD-PBE0": 2.3, "HSE06, relaxed": 2.2}}, "log10 of D, in cm²/s, at 300 °C": {"cells": 8, "standard_deviation": {"r²SCAN": 1.7, "HSE06": 1.8, "DD-PBE0": 1.9, "HSE06, relaxed": 1.8}}, "log10 of D, in cm²/s, at 400 °C": {"cells": 8, "mean": {"r²SCAN": -13.9, "HSE06": -14.4, "DD-PBE0": -14.8, "HSE06, relaxed": -14.3}, "standard_deviation": {"r²SCAN": 1.4, "HSE06": 1.5, "DD-PBE0": 1.6, "HSE06, relaxed": 1.5}}, "log10 of D at the edge, in cm²/s, at 100 °C": {"cells": 8, "mean": {"r²SCAN": -24.1, "HSE06": -27.9, "DD-PBE0": -41.3, "HSE06, relaxed": -28.3}, "standard_deviation": {"r²SCAN": 2.7, "HSE06": 2.4, "DD-PBE0": 3.2, "HSE06, relaxed": 2.3}}, "log10 of D at the edge, in cm²/s, at 200 °C": {"cells": 8, "mean": {"r²SCAN": -19.2, "HSE06": -22.1, "DD-PBE0": -32.6, "HSE06, relaxed": -22.4}, "standard_deviation": {"r²SCAN": 2.1, "HSE06": 1.9, "DD-PBE0": 2.5, "HSE06, relaxed": 1.9}}, "log10 of D at the edge, in cm²/s, at 300 °C": {"cells": 8, "standard_deviation": {"r²SCAN": 1.7, "HSE06": 1.6, "DD-PBE0": 2.1, "HSE06, relaxed": 1.6}}, "log10 of D at the edge, in cm²/s, at 400 °C": {"cells": 8, "mean": {"r²SCAN": -13.9, "HSE06": -15.7, "DD-PBE0": -23.0, "HSE06, relaxed": -15.8}, "standard_deviation": {"r²SCAN": 1.4, "HSE06": 1.4, "DD-PBE0": 1.8, "HSE06, relaxed": 1.4}}, "r²SCAN's_energy_at_charge_+2_after_a_plain_relaxation,_over_its_cell's_mean,_by_the_metals_about_the_O_eV": {"Zn3": "-0.42, with a standard deviation of 0.87 over 8 sites", "Zn4": "-0.42, with a standard deviation of 0.81 over 23 sites", "Ga2Zn2": "-0.21, with a standard deviation of 0.86 over 84 sites", "Ga3Zn": "-0.17, with a standard deviation of 0.76 over 17 sites", "GaZn2": "-0.11, with a standard deviation of 0.57 over 138 sites", "GaZn3": "0.03, with a standard deviation of 0.76 over 117 sites", "Ga2Zn": "0.12, with a standard deviation of 0.83 over 263 sites", "Ga3": "0.23, with a standard deviation of 0.92 over 63 sites"}}